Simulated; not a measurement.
{"formula": "Pd2Ge", "space_group": "P-62m", "property": "relaxed structure and ground state", "method": {"name": "LDA", "program": "dft", "in_general": "The crystal is relaxed with density functional theory in a plane-wave PAW code, using LDA, the local density approximation, with spin. DFT starts from a learned potential's guess (PET-MAD or PET-OMat) where that lies near the starting structure, and from the starting structure too where the guess goes far. A few collinear magnetic orders are tried wherever a moment survives, and the relaxation keeps the starting symmetry unless such an order lowers it. All this is at 0 K, for perfectly ordered crystals, without zero-point energy, spin–orbit coupling, a Hubbard U or long-range dispersion forces.", "caveats": ["Its PAW files were made for PBE, and in tests two programs' LDA formation energies typically differed by 0.01 eV per atom, and by 0.02 in oxides."]}, "values": {"volume_Å3_per_atom": 14.33, "density_g_per_cm3": 11.03, "formation_energy_eV_per_atom": -0.582, "band_gap_eV": 0.0, "magnetic_order": "none"}, "structure": {"cell": {"a": 6.653, "c": 3.364}, "sites": [["Pd", "3f", 0.3894, 0, 0], ["Pd", "3g", 0.7282, 0, 0.5], ["Ge", "1a", 0, 0, 0], ["Ge", "2d", "1/3", "2/3", 0.5]], "relaxed_in": "LDA", "starting_structure": "a calculated one from the Materials Project", "before_relaxation": {"space_group": "P-62m", "cell": {"a": 6.693, "c": 3.498}, "sites": [["Pd", "3f", 0.3936, 0, 0], ["Pd", "3g", 0.7334, 0, 0.5], ["Ge", "1a", 0, 0, 0], ["Ge", "2d", "1/3", "2/3", 0.5]]}}, "notes_on_the_results": {"notes": ["Relaxed Pd₂Ge: space group P-62m, 9 atoms in the primitive cell, 14.33 Å³ per atom, 11.03 g/cm³", "Neighbours: Pd1 has 5 Ge (1 at 2.59 and 4 at 2.66 Å) and 6 Pd (2 at 2.81 and 4 at 2.85 Å). Pd2 has 4 Ge (2 at 2.45 and 2 at 2.47 Å) and 6 Pd (2 at 2.81 and 4 at 2.85 Å). Ge1 has 9 Pd (6 at 2.47 and 3 at 2.59 Å) [tricapped trigonal prism]. Ge2 has 9 Pd (3 at 2.45 and 6 at 2.66 Å). The shortest Ge–Ge distance is 3.36 Å.", "Formation energy: −0.582 eV per atom, from fcc Pd (space group Fm-3m) and Ge (space group Fd-3m).", "Magnetism: no moments. No lower state came from starting with parallel spins.", "Band gap (LDA): none, so it is a metal. Its electrons could fill whole bands, but these overlap the next by at least 1.98 eV. The density of states at the Fermi level, averaged over about 0.1 eV, is 0.21 per eV per atom."]}, "run_times": {"this_calculation": ["LDA single point, 5 runs (9 atoms): from 9 s (112 k-points, spin-polarised) to 19 s (960 k-points) on 4 vCPUs (Intel Xeon), summing to 64 s.", "LDA relaxation (9 atoms, 396 k-points, 8 steps): 32 s on 4 vCPUs (Intel Xeon).", "LDA single point with band energies (9 atoms, 432 k-points, bands at 162 k-points): 19 s on 4 vCPUs (Intel Xeon).", "Together these used 7.7 vCPU-minutes."]}}